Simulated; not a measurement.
{"formula": "ScZr2As2", "space_group": "P4/mbm", "property": "plasma frequency and Fermi velocity", "method": {"name": "r²SCAN", "program": "The DFT code and BoltzTraP2 26.3.1", "known_error": "In our tests on 28 metals, its plasma frequencies missed the measured ones by 13% in the median and were mostly too high, most of all in the magnets Fe and FeSn, at 1.7 and 2.6 times the measured."}, "notes": ["BoltzTraP2 interpolated the bands from 270 irreducible k-points. The sums over the Fermi surface are at 300 K, without spin–orbit coupling. The plasma frequency is Drude's, unscreened. All electrons are taken to have one mean free path λ, which isn't calculated. Correlations that make electrons heavier are left out."], "structure": {"cell": {"a": 7.302, "c": 3.65}, "sites": [["Sc", "2a", 0, 0, 0], ["Zr", "4h", 0.1528, 0.6528, 0.5], ["As", "4g", 0.3534, 0.8534, 0]], "relaxed_in": "r²SCAN", "starting_structure": "a calculated one from the Alexandria database"}, "values": {"plasma_frequency_eV": 1.9, "rms_fermi_velocity_1e5_m_per_s": 2.53, "resistivity_times_mean_free_path_1e-16_ohm_m2": 35.8, "lowest_plasma_frequency_eV": 1.38, "highest_plasma_frequency_eV": 2.66, "resistivity_times_mean_free_path_along_best_axis_1e-16_ohm_m2": 18.9, "resistivity_times_mean_free_path_along_worst_axis_1e-16_ohm_m2": 65.2}, "ground_state": {"method": "r²SCAN", "program": "dft", "energy_above_hull_meV_per_atom": 78, "magnetic_order": "none"}, "notes_on_the_results": {"notes": ["The plasma frequency is 1.38 eV in the ab plane and 2.66 along c, with a root mean square of 1.90. On their own k-mesh, these sums have 0.42 states per eV and atom at the Fermi level.", "The resistivity times λ is 65.2 × 10⁻¹⁶ Ω m² in the ab plane and 18.9 along c, with a harmonic mean of 35.8."]}, "run_times": {"this_property": ["r²SCAN single point with band energies (10 atoms, 224 k-points, bands at 54 k-points): 16 s on 4 vCPUs (AMD EPYC).", "r²SCAN single point with band energies, 4 runs (10 atoms, 224 k-points): from 9 s (bands at 270 k-points) to 13 s (bands at 120 k-points) on 16 vCPUs (AMD EPYC), summing to 46 s.", "BoltzTraP2, band interpolation and Boltzmann transport, 3 runs (10 atoms, 5 bands): from 3 s (54 irreducible k-points) to 3 s (270 irreducible k-points) on 4 vCPUs (AMD EPYC), summing to 9 s.", "Together these used 14 vCPU-minutes."]}}